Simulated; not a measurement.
{"material": "P2₁3 PtAl(111) on P6₃/mmc NiSb(0001)", "family": "joints between two conductors", "design": {"substrate": "NiSb", "film": "PtAl", "fit": 1}, "method": "One abrupt interface between two stoichiometric slabs in vacuum, at 0 K, with the film strained to the substrate. Indices are on the axes of each space group's standard setting. Each crystal was relaxed beforehand in r²SCAN+rVV10 in VASP. The learned potential PET-MAD ranked its faces and endings, and with D3 chose the arrangement, and but for magnetic metals and some other magnets set the film's thinning and inner displacements and each slab's far face, which DFT holds as they are. r²SCAN+rVV10 in our DFT code (PAW, 480 eV, dipole correction) relaxed up to 6 Å on each side of the interface, and the same atoms of each slab alone, for up to three pairs of endings. The values are those of the pair with the highest work of separation less the cost of its two cuts, which is the potential's less what the bare slabs gain in DFT. That pair's bare substrate is then looked up in a table, made once beforehand, of the slabs that this library's calculations relaxed for the same cut of that face. The lowest in the same cell and on the same k-mesh is taken, unless one on another mesh, or in a smaller cell that tiles this one, is clearly lower. Any with more paired anions is passed over. The table's slab is run as it stands, in this cell and on this k-mesh, and here it's 0.89 J/m² lower than the search's own. So the work of separation, the substrate's bare levels and the contact potential are that slab's. The bare film is the search's own, and may not be its lowest.", "check_against_measurements": {"summary": "The works were compared with published values for 30 pairs. The 6 pairs of solid elements, whose values rest on estimated surface energies, were 0.27 J/m² off (root mean square), but the 24 of a metal on a carbide, nitride or boride, mostly measured as liquid drops and then raised by 28% (the median by which the solid metals' calculated surface energies exceed their liquids' measured surface tensions), were 1.3 J/m² too high on average, and their differences hardly beat predicting none (1.15 against 1.26 J/m²). The work functions of 41 faces, nearly all of elements, were 0.31 eV off, and 0.11 eV too low on average. Works between other compounds, and the distance, are unchecked. About a fifth of the library was added after this comparison: most of its magnets, ordered alloys and semimetals, every crystal of over 24 atoms, and those with Pr, Nd or a noble gas.", "properties": {"work of separation": {"bar": "missed, with an error in a change of 1.18 J/m², against a bar of 0.45 and 1.44 for predicting no change", "least_change_taken_as_resolved": "1.45 J/m²"}, "contact potential": {"bar": "missed, with an error in a change of 0.41 eV, against a bar of 0.30 and 0.82 for predicting no change", "least_change_taken_as_resolved": "0.45 eV"}}}, "warnings": ["Nothing tests how far the two crystals would react in time, or whether this interface could be grown. Other faces, endings or oxygen contents can give very different values."], "caution": "Some of these results are doubtful; see the notes after them.", "substrate": {"formula": "NiSb", "space_group": "P6_3/mmc", "lattice_lengths_A": [3.915, 3.915, 5.102], "face": "(0001)", "cells_in_the_ending": 1, "outer_planes_before_relaxing": "Ni, Sb at 1.3 Å, Ni at 2.6 Å", "on_the_relaxed_bare_face": "each element's outermost atom lies at a depth of 0.0 Å for Sb and 1.0 Å for Ni", "bare_work_function_eV": null}, "film": {"formula": "PtAl", "space_group": "P2_13", "lattice_lengths_A": [4.869, 4.869, 4.869], "face": "(111)", "cells_in_the_ending": 1, "outer_planes_before_relaxing": "PtAl, Pt₃ at 1.1 Å, Al₃ at 1.9 Å, PtAl at 2.9 Å", "on_the_relaxed_bare_face": "each element's outermost atom lies at a depth of 0.0 Å for Pt and 0.1 Å for Al", "note": "The lattice lengths are the unstrained crystal's, and the bare levels the strained film's.", "bare_work_function_eV": 4.61}, "fit": "1 cell of PtAl(111) on 3 of NiSb(0001), with [10-1] along [1-100], in 39.8 Å² and 70 atoms; the film is strained by −1.5% and −1.5% in the plane and +1.6% along its normal", "values": {"work_of_separation_J_per_m2": 3.17, "shortest_distance_across_A": 2.48, "contact_potential_eV": null}, "standard_errors": {}, "definitions": {"work_of_separation_J_per_m2": "The energy to part the interface into two relaxed slabs, with the film still strained.", "shortest_distance_across_A": "The shortest distance between an atom of the substrate and one of the film.", "contact_potential_eV": "The film's work function less the substrate's, on the bare faces that join."}, "search": ["the learned potential PET-MAD, with D3's dispersion, relaxed 96 placings of 6 pairs of endings, and has a work of separation of 4.18 J/m² for this one, against its own bare slabs", "NiSb ends, before relaxing and in one cell of its face, in Ni, Sb at 1.3 Å, Ni at 2.6 Å", "PtAl ends, before relaxing and in one cell of its face, in PtAl, Pt₃ at 1.1 Å, Al₃ at 1.9 Å, PtAl at 2.9 Å", "PtAl is chiral, and the search may have laid it in either hand"], "other_endings": ["with PtAl ending in Al, Pt₃ at 0.9 Å, Al₃ at 1.8 Å, PtAl at 2.7 Å, the search's own cells rank 0.15 J/m² behind in the same DFT, and that pair was taken no further", "with PtAl ending in Pt₃, Al₃ at 0.9 Å, PtAl at 1.8 Å, Pt₃ at 2.8 Å, the search's own cells rank 0.60 J/m² behind in the same DFT, and that pair was taken no further"], "bonding": "shortest distance across 2.48 Å (Al–Ni, the film's atom first); contacts within 1.17 times their covalent radii and 0.7 Å of both atoms' shortest: Al–Ni 15.1 per nm² at 2.48–2.80 Å, Pt–Ni 22.6 per nm² at 2.50–2.89 Å, Pt–Sb 15.1 per nm² at 3.06–3.09 Å", "structure": {"cell_A": [[0.0, 6.781, 0.0], [-5.872, -3.39, 0.0], [0.0, 0.0, 38.4]], "symbols": "Sb Ni Sb Ni Sb Ni Sb Ni Sb Ni Sb Ni Sb Ni Sb Ni Sb Ni Sb Ni Sb Ni Sb Ni Sb Ni Sb Ni Sb Ni Al Al Al Pt Pt Pt Al Pt Al Al Al Pt Pt Pt Al Pt Al Al Al Pt Pt Pt Al Pt Al Al Al Pt Pt Pt Al Pt Al Al Al Pt Pt Pt Al Pt", "substrate_atoms": 30, "positions_from_the_learned_potential_A": [[-1.96, 1.13, 6.55], [-3.91, -0.0, 7.77], [-3.91, 2.26, 8.97], [-3.92, -0.0, 10.31], [-1.96, 1.13, 11.56], [-3.91, -0.0, 12.83], [-3.92, 2.26, 14.07], [-3.91, 0.02, 15.35], [-1.98, 1.13, 16.7], [-3.93, -0.07, 17.84], [-3.91, 4.52, 6.55], [-5.87, 3.39, 7.77], [-5.87, -1.13, 8.97], [-0.0, 6.78, 10.31], [-3.91, -2.26, 11.56], [0.0, 0.0, 12.83], [-5.87, -1.13, 14.11], [-5.86, 3.37, 15.35], [-3.91, 4.5, 16.71], [-0.05, 0.05, 17.85], [-5.87, 1.13, 6.55], [-1.96, 3.39, 7.77], [-1.96, 5.65, 8.97], [-1.96, 3.39, 10.31], [-0.0, 4.52, 11.56], [-1.96, 3.39, 12.83], [-1.96, -1.13, 14.11], [-1.98, 3.39, 15.34], [-5.86, 1.14, 16.71], [-1.89, 3.4, 17.84], [-3.67, -0.49, 31.84], [-0.56, 0.02, 31.85], [-1.68, 3.85, 31.85], [-2.36, 1.57, 31.17], [-5.31, 1.25, 31.17], [-4.11, 3.96, 31.16], [-0.01, 2.26, 30.3], [-1.97, -1.14, 29.92], [-5.49, 2.89, 29.12], [-2.59, 3.29, 29.12], [-3.7, 0.58, 29.12], [-4.33, -1.78, 28.24], [-1.35, 1.23, 28.24], [-0.23, 3.93, 28.24], [-1.97, -1.13, 27.36], [-3.93, 2.25, 27.15], [-1.6, 2.89, 26.28], [-4.53, -0.08, 26.28], [-5.64, -2.83, 26.28], [-0.39, 5.0, 25.39], [-3.32, 4.6, 25.39], [-2.2, 0.56, 25.38], [-3.93, 2.26, 24.5], [-0.01, 2.26, 24.31], [-3.56, -0.49, 23.44], [-0.61, -0.09, 23.44], [-1.74, 3.95, 23.44], [-2.35, 1.61, 22.54], [-5.27, 1.21, 22.54], [-4.16, 3.94, 22.54], [-0.01, 2.25, 21.67], [-1.97, -1.13, 21.51], [-5.55, 2.92, 20.58], [-2.54, 3.32, 20.58], [-3.69, 0.52, 20.58], [-4.33, -1.82, 19.71], [-1.38, 1.25, 19.71], [-0.19, 3.94, 19.71], [-1.97, 5.64, 18.9], [-3.92, 2.26, 18.79]], "relaxed_positions_A": [[-1.96, 1.13, 6.55], [-3.91, -0.0, 7.77], [-3.91, 2.26, 8.97], [-3.92, -0.0, 10.31], [-1.96, 1.13, 11.56], [-3.91, 0.0, 12.83], [-3.92, 2.26, 14.08], [-3.91, 0.01, 15.35], [-1.97, 1.12, 16.71], [-3.93, -0.06, 17.86], [-3.91, 4.52, 6.55], [-5.87, 3.39, 7.77], [-5.87, -1.13, 8.97], [-0.0, 6.78, 10.31], [-3.91, -2.26, 11.56], [0.0, 0.0, 12.83], [-5.88, -1.13, 14.11], [-5.87, 3.38, 15.35], [-3.91, 4.52, 16.71], [-0.04, 0.04, 17.86], [-5.87, 1.13, 6.55], [-1.96, 3.39, 7.77], [-1.96, 5.65, 8.97], [-1.96, 3.39, 10.31], [0.0, 4.52, 11.56], [-1.96, 3.39, 12.83], [-1.96, -1.13, 14.11], [-1.97, 3.39, 15.35], [-5.88, 1.14, 16.71], [-1.91, 3.4, 17.85], [-3.67, -0.49, 31.86], [-0.56, 0.03, 31.87], [-1.68, 3.86, 31.87], [-2.36, 1.57, 31.19], [-5.31, 1.25, 31.19], [-4.11, 3.96, 31.18], [-0.01, 2.26, 30.32], [-1.97, -1.13, 29.94], [-5.49, 2.9, 29.15], [-2.59, 3.3, 29.14], [-3.69, 0.59, 29.14], [-4.33, -1.77, 28.26], [-1.35, 1.23, 28.26], [-0.23, 3.93, 28.26], [-1.97, -1.13, 27.38], [-3.93, 2.26, 27.18], [-1.6, 2.9, 26.3], [-4.53, -0.07, 26.3], [-5.64, -2.82, 26.3], [-0.39, 5.01, 25.41], [-3.32, 4.6, 25.41], [-2.2, 0.56, 25.41], [-3.93, 2.26, 24.52], [-0.01, 2.26, 24.33], [-3.56, -0.49, 23.46], [-0.61, -0.07, 23.46], [-1.73, 3.95, 23.46], [-2.35, 1.63, 22.54], [-5.26, 1.21, 22.54], [-4.17, 3.94, 22.54], [-0.01, 2.26, 21.66], [-1.97, -1.13, 21.54], [-5.56, 2.91, 20.58], [-2.53, 3.35, 20.58], [-3.67, 0.51, 20.59], [-4.33, -1.81, 19.72], [-1.37, 1.25, 19.71], [-0.19, 3.94, 19.71], [-1.96, 5.65, 18.9], [-3.92, 2.26, 18.82]], "largest_force_eV_per_A": 0.021}, "notes_on_the_results": {"warnings": ["Alone, the slab of NiSb has rearranged, moving an atom of Ni by 2.8 Å. Its bare levels are that slab's, and the work is measured against it.", "The method joins the film to the table's slab again only where under 0.5 J/m² of work is left, so this joined cell is the search's own, and may not be the lowest. A lower one would have a higher work, and could have another line-up and dipole.", "The comparison with measurements had each search's own bare slabs and joined cell, so it doesn't test a work that is found this way."], "why_null": "Values of bare_work_function_eV and contact_potential_eV that aren't known to be sound are left out."}, "run_times": ["structure search with the learned potential PET-MAD and D3 (70 atoms): 145 s on 16 vCPUs (Intel Xeon).", "r²SCAN+rVV10 relaxation of a slab in our DFT code, 7 runs (30 to 70 atoms): 51 to 501 s each on 16 vCPUs (AMD EPYC, Intel Xeon).", "r²SCAN+rVV10 single point of a slab in our DFT code, 7 runs (30 to 70 atoms): 37 to 263 s each on 16 vCPUs (AMD EPYC, Intel Xeon).", "r²SCAN+rVV10 single point of the table's slab in our DFT code (30 atoms): 29 s on 16 vCPUs (AMD EPYC)."]}